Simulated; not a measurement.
{"formula": "Y3P2Te", "space_group": "P-3m1", "property": "relaxed structure and formation energy", "method": {"name": "r²SCAN", "program": "dft", "known_error": "On compounds other than oxides and halides in our tests, it missed measured formation enthalpies by 0.06 eV per atom and volumes by 1.6% on average. Its competing phases and elements may have used any of our builds. Put on one zero, their energies agreed within 0.13 meV per atom in nine of ten, but about one magnetic run in fifty ended in another state."}, "notes": ["A learned potential took the relaxation's first steps, and DFT finished it. No distortion of lower symmetry was looked for, except any that an order of spins or orbitals brings, so the crystal may be unstable against one.", "The values with spin–orbit coupling rest on a further run, with no atom moved. All the others leave it out.", "The hull is built from a list of measured and predicted phases of these elements, in the same method. Most of those were relaxed by a learned potential and then loosely by DFT, which in a few left the potential's cell as it was.", "In our tests the cohesive energies of 22 transition metals missed by 0.4 eV per atom on average, and a compound carries its elements' errors in proportion.", "The states at the Fermi level are averaged over about 0.1 eV.", "A label such as Y1 counts that element's sites, in the structure's order.", "The formation energy is relative to hcp Y (ferromagnetic in r²SCAN, unlike the real metal; the moments lower that metal by about 40 meV per Y atom), black P (measured enthalpies usually start from red P or else from white P, which lies higher) and trigonal Te."], "caution": "Some of these results are doubtful; see the notes after them.", "values": {"formation_energy_eV_per_atom": -1.847, "energy_above_hull_meV_per_atom": 11, "cohesive_energy_eV_per_atom": 5.41, "band_gap_eV": 0.0, "states_at_fermi_level_per_eV_per_atom": 0.22, "unenhanced_sommerfeld_coefficient_mJ_per_K2_per_mol_of_atoms": 0.52, "density_g_per_cm3": 5.07, "volume_Å3_per_atom": 24.9, "magnetic_order": "none", "formation_energy_with_spin_orbit_eV_per_atom": -1.844, "band_gap_with_spin_orbit_eV": 0.0, "states_at_fermi_level_with_spin_orbit_per_eV_per_atom": 0.22, "dimensions_of_bonding": 3, "is_polar": false, "nearest_neighbours_Å": {"Y–P": 2.77, "Y–Te": 3.14}, "neighbours": {"Y1": "6 P at 2.87 Å [YP₆ octahedron]", "Y2": "3 P at 2.77 Å and 3 Te at 3.14 Å [YP₃Te₃ octahedron, angles 81 to 95°]", "P": "6 Y (3 at 2.77 and 3 at 2.87 Å)", "Te": "6 Y at 3.14 Å"}, "shortest_distances_of_other_pairs_Å": {"Y–Y": 3.88}, "lowest_mixture_of_other_formulas": [{"formula": "Y4P3Te", "space_group": "P6_3/mmc", "share_of_atoms": 0.667, "formation_energy_eV_per_atom": -1.862, "structure_is_from": "Alexandria"}, {"formula": "Y2PTe", "space_group": "P6_3/mmc", "share_of_atoms": 0.333, "formation_energy_eV_per_atom": -1.819, "structure_is_by_analogy": true}], "energy_above_that_mixture_meV_per_atom": 1}, "structure": {"cell": {"a": 4.094, "c": 10.291}, "sites": [["Y", "1a", 0, 0, 0], ["Y", "2d", "1/3", "2/3", 0.2987], ["P", "2d", "1/3", "2/3", 0.8419], ["Te", "1b", 0, 0, 0.5]], "relaxed_in": "r²SCAN", "before_relaxation": {"source": "a calculated one from the Open Quantum Materials Database", "space_group": "P-3m1", "cell": {"a": 4.09, "c": 10.299}, "sites": [["Y", "1a", 0, 0, 0], ["Y", "2d", "1/3", "2/3", 0.2979], ["P", "2d", "1/3", "2/3", 0.8428], ["Te", "1b", 0, 0, 0.5]]}}, "notes_on_the_results": {"notes": ["Through its 6 P, Y1 shares edges with 12 Y, and corners with 6 Y (Y–P–Y 177°). Through its 3 P and 3 Te, Y2 shares edges with 12 Y, and corners with 6 Y (Y–P/Te–Y 177 to 180°).", "The crystal lies 11 meV per atom above another structure of this formula, one built by analogy with a form of Sc₃P₂Te, in space group P6_3/mmc. That structure has a formation energy of −1.858 eV per atom and 24.9 Å³ per atom, and is listed with 12 atoms in its primitive cell. On its own mesh of k-points, that structure's gap is zero in r²SCAN.", "The relaxed crystal is itself among the listed phases, one from OQMD.", "No lower state came from starting with parallel spins."]}, "run_times": {"relaxation_and_ground_state": ["The learned potential PET-MAD, first guess at the structure, which DFT may not use (6 atoms): 14 s on 4 vCPUs (Intel Xeon).", "r²SCAN single point, 5 runs (6 atoms): from 7 s (72 k-points, spin-polarised) to 12 s (576 k-points) on 4 vCPUs (AMD EPYC), summing to 43 s.", "r²SCAN relaxation (6 atoms, 243 k-points, 5 steps): 11 s on 4 vCPUs (AMD EPYC).", "r²SCAN single point with band energies (6 atoms, 400 k-points, bands at 206 k-points): 18 s on 4 vCPUs (AMD EPYC).", "r²SCAN single point with density of states (6 atoms, 144 k-points, 1,152-point k-mesh for the density of states): 15 s on 4 vCPUs (AMD EPYC).", "r²SCAN+SOC single point with density of states (6 atoms, 144 k-points, 1,152-point k-mesh for the density of states): 11 s on 16 vCPUs (AMD EPYC).", "Together these used 9.7 vCPU-minutes."]}}